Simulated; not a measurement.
{"formula": "Tl3ErSc2Se6", "space_group": "C2/m", "property": "band gap", "method": {"name": "HSE06, without phonons or spin–orbit coupling, but for the values that name the coupling", "program": "our DFT code", "known_error": "In our tests on six semiconductors with 4f electrons in the core, HSE06's gap was narrower than the measured one, mostly an edge of absorption, by 0.35 eV on average and by up to 0.6."}, "notes": ["Real 4f levels can lie within the gap, and absorb light below it.", "Coordinates of k are in the reciprocal axes of the conventional cell.", "The remaining notes are on the crystal's structure and ground state.", "Er is calculated as trivalent, with its 4f electrons held in the core, so their moment and levels are left out. Its PAW file is pslibrary's, regenerated with an added f projector that was set by agreement with VASP.", "The ground state's values with spin–orbit coupling are our DFT code's without it, plus the changes that VASP finds in r²SCAN, since our DFT code can't add it with our PAW files that hold 4f electrons in the core."], "structure": {"cell": {"a": 6.905, "b": 11.953, "c": 8.013, "beta": 106.68}, "sites": [["Tl", "2a", 0, 0, 0], ["Tl", "4g", 0, 0.3366, 0], ["Er", "2d", 0, 0.5, 0.5], ["Sc", "4h", 0, 0.1668, 0.5], ["Se", "4i", 0.2222, 0, 0.6966], ["Se", "8j", 0.2381, 0.3283, 0.6995]], "relaxed_in": "r²SCAN+rVV10", "starting_structure": "a calculated one from the Alexandria database"}, "values": {"band_gap_eV": 1.22, "gap_type": "indirect", "valence_top_at": "zone-boundary point k = (0, 0, 0.5)", "conduction_bottom_at": "zone-boundary point k = (0, 1, 0)", "least_direct_gap_eV": 1.79, "least_direct_gap_at": "zone-boundary point k = (0, 0, 0.5)", "band_gap_with_spin_orbit_eV": 1.14, "least_direct_gap_with_spin_orbit_eV": 1.66}, "ground_state": {"method": "r²SCAN+rVV10", "program": "our DFT code", "energy_above_hull_meV_per_atom": 4, "band_gap_eV": 0.99, "band_gap_with_spin_orbit_eV": 0.91, "magnetic_order_without_4f_moments": "none"}, "notes_on_the_results": {"notes": ["The gap with spin–orbit coupling is HSE06's, less the 0.08 eV that the coupling takes from the gap in VASP's r²SCAN on this structure. That is only an estimate. The least direct gap with it is estimated in the same way. The coupling can't be added in our DFT code, since our PAW files with 4f electrons in the core are only scalar-relativistic."]}, "run_times": {"this_property": ["Our DFT code, HSE06 single point with band energies (12 atoms, 48 k-points, bands at 3 k-points): 3.9 min on 16 vCPUs (Intel Xeon)."]}}